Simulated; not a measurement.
{"material": "amorphous SiO₂/largely crystalline HfO₂ with an oxide layer of 50% Ba and 50% La, at 3.6×10¹⁴ cations/cm²", "family": "thinner and thicker dipole layers between amorphous silica and largely crystalline hafnia", "design": {"dopant": "La", "codopant": "Ba", "share": 50, "cations": 4}, "added_cations_1e14_per_cm2": {"Ba": 1.81, "La": 1.81}, "method": "Learned potentials made this structure. NEP89 quenched the two films, and PET-MAD relaxed them, and then, with every mass set to 25 u, melted the middle of the stack at 5000 K, held it at 3200 K for 4.5 ps, cooled it to 1400 K in 9 ps and then to 100 K, and relaxed it. r²SCAN at 500 eV (PAW, Γ point, dipole correction) then relaxed it for up to 12 steps, towards 0.12 eV/Å. Atoms tagged 0 stayed where the potentials put them, and those tagged 2 moved as one body. The undoped stacks' and crystalline oxides' values were calculated beforehand in the DFT code, with the same PAW files. A threshold shift is the vacuum step of a blank, which is the same stack with a layer of HfO₂, less this stack's. The blank's layer has as many cations as this one. What HSE06 adds to the blank is taken from a blank with eight. No cell was tested for whether bonds still join the silica to the hafnia.", "check_against_measurements": "At this dose the method failed its check. With La, Al and Y, mean shifts from the blank were 0.165 V off, where predicting no shift gives 0.166, though the three came out in the measured order. From the stack with no layer, which wasn't the check's zero, they were 0.05 V off. The measured values were interpolated or scaled from other doses, and the other elements and quantities are unchecked at this one. No measured shift was compared for Ba. Measured with La alone, in other stacks: −55 mV for each 10¹⁴/cm² (Suarez-Segovia et al., IEEE Electron Device Letters), and −0.35 V from a cap of unknown dose (Sato et al., VLSI Symposium 2008).", "limits": "There is no silicon channel, gate metal or fixed charge, and the layer was put at the interface by hand. The potentials have no explicit long-range electrostatics. PET-MAD's energies favour large dipoles more than r²SCAN's do, so it probably exaggerates differences between layers. The slab's free faces can set its gap. The melt's height is fixed by an assumed volume for each oxide, which the added thickness mostly repeats.", "note": "This is one small glass. Its step scatters from glass to glass by 0.6 to 1.2 V, depending on the layer, so only the mean of many is a prediction. A state's shares are as the DFT code divides it among the atoms, and another division would give other shares.", "zero_of_the_shifts": "The blank only adds HfO₂ to HfO₂, which should shift nothing, yet its vacuum step lies 0.21 ± 0.05 V from that of the stack with no layer, for an unknown cause. So the zero of these shifts is unsure by about that much, and those from the blank were mostly more negative than the measured ones.", "threshold_shift_of_all_cells_V": {"mean": -0.642, "standard_error": 0.069, "cells": 128, "mean_from_the_stack_with_no_layer": -0.429}, "r2SCAN": {"vacuum_step_hafnia_less_silica_eV": -0.99, "slab_gap_eV": 4.087, "highest_filled_state_shares": {"O": 0.93, "Si": 0.0, "Hf": 0.04, "La": 0.03, "Ba": 0.0}, "lowest_empty_state_shares": {"O": 0.46, "Si": 0.01, "Hf": 0.49, "La": 0.02, "Ba": 0.02}, "threshold_shift_V": -0.965, "largest_force_left_eV_per_angstrom": 0.118, "dopants": {"Ba": {"effective_coordination_number": 3.91, "oxygen_bond_angstrom": 2.671, "share_of_its_oxygens_on_Si": 0.75, "share_of_its_oxygens_on_Hf": 0.5}, "La": {"effective_coordination_number": 5.58, "oxygen_bond_angstrom": 2.424, "share_of_its_oxygens_on_Si": 0.33, "share_of_its_oxygens_on_Hf": 0.92}}, "Si_O_Si_bridges": 43, "oxygens_on_one_Si": 10, "O_O_bonds": 0}, "structure_from_the_learned_potentials": {"cell_angstrom": [10.5, 10.5, 28.0], "elements": "O O O O O Si O Si O O O O Si O Si O Si O Si O O O O Si O Si Si Si O Si O O O Si O Si Si O Si Si O O Si O O Si O Si O O O O O O O Si Si O O O O Si O O O O O O Si O O Si O O O O Hf O Hf Hf Hf Hf O O O O O O O Hf O O O O O O Hf O Hf Hf O O O O O O Hf O O O O Hf O Hf O O O Hf O Hf O O O O Hf O O O O O Hf Hf Hf O O Hf Hf O O Hf O Hf Hf Hf La O O La O O Ba Ba O", "tags": "111010001010100110011111111010010001111111010010001100111010000001000010112111222221212221211121221211112122112121212222221122122212111112112112111111111", "positions_angstrom": [[0.41, 4.979, 13.938], [2.551, 7.528, 9.714], [6.588, 5.815, 11.879], [7.817, 4.798, 7.961], [10.272, 3.819, 11.892], [1.522, 1.25, 6.21], [5.402, 3.393, 7.704], [4.64, 0.647, 6.342], [5.992, 10.08, 12.998], [2.52, 8.545, 5.39], [3.636, 4.911, 9.644], [1.077, 5.396, 6.691], [4.613, 0.446, 9.517], [9.558, 6.74, 7.922], [8.636, 4.002, 6.805], [9.536, 1.007, 9.376], [2.858, 6.114, 10.445], [3.071, 0.876, 6.096], [10.462, 2.067, 8.564], [3.861, 6.452, 11.682], [5.12, 6.155, 13.918], [7.659, 6.752, 9.754], [4.101, 1.756, 13.121], [10.294, 5.319, 11.262], [10.325, 9.378, 11.014], [0.83, 5.722, 15.254], [3.895, 2.629, 11.789], [1.106, 8.886, 6.108], [9.222, 6.385, 11.929], [4.436, 5.568, 5.709], [0.708, 10.421, 5.648], [0.789, 2.874, 9.698], [4.964, 9.688, 5.708], [10.241, 6.297, 6.503], [1.336, 2.779, 5.605], [6.766, 9.904, 11.634], [5.063, 5.575, 12.414], [0.069, 1.332, 11.81], [4.133, 2.132, 14.715], [9.623, 0.277, 10.87], [4.724, 4.017, 12.044], [9.663, 5.034, 9.811], [2.011, 4.146, 6.237], [8.091, 0.362, 11.46], [1.316, 8.785, 7.734], [4.153, 4.334, 8.189], [2.296, 2.936, 11.764], [5.995, 3.208, 6.18], [0.04, 7.7, 5.725], [4.352, 5.691, 7.33], [2.375, 5.95, 15.658], [4.284, 7.251, 16.597], [7.597, 3.036, 6.074], [9.241, 5.176, 5.836], [3.191, 10.079, 9.479], [0.789, 2.685, 11.285], [7.708, 6.864, 11.366], [9.753, 3.099, 7.546], [7.364, 8.367, 11.717], [5.626, 4.54, 5.315], [3.855, 8.33, 7.629], [4.02, 8.399, 5.999], [4.667, 7.1, 5.263], [5.421, 1.825, 5.576], [1.115, 1.322, 7.755], [5.79, 10.14, 10.303], [2.792, 3.655, 7.59], [5.012, 0.698, 7.926], [2.661, 8.774, 8.652], [3.067, 4.83, 5.195], [4.318, 1.829, 10.402], [8.626, 5.834, 8.891], [2.046, 0.288, 19.116], [9.284, 3.411, 18.704], [2.202, 2.005, 22.804], [7.517, 0.383, 17.31], [3.938, 9.976, 18.721], [5.325, 8.338, 18.987], [7.452, 8.402, 22.376], [2.2, 5.816, 21.281], [0.452, 8.403, 22.379], [0.452, 3.152, 22.379], [7.452, 6.929, 20.988], [0.373, 7.343, 15.183], [0.451, 9.654, 20.794], [9.608, 0.429, 19.128], [0.452, 1.681, 20.989], [5.703, 7.257, 22.803], [0.452, 4.404, 20.796], [4.934, 5.421, 15.796], [9.2, 9.696, 22.75], [6.782, 5.372, 16.691], [2.32, 5.555, 19.21], [5.429, 1.38, 15.333], [9.201, 2.005, 22.802], [7.033, 8.349, 16.633], [3.952, 8.402, 22.38], [7.451, 1.68, 20.988], [5.835, 1.556, 17.331], [5.701, 5.816, 21.281], [1.102, 9.824, 16.924], [10.428, 1.797, 16.358], [3.754, 1.715, 17.897], [2.722, 1.644, 15.386], [2.201, 7.256, 22.805], [5.792, 5.744, 19.238], [5.701, 0.567, 21.278], [9.202, 7.255, 22.804], [1.631, 3.148, 18.213], [4.045, 4.861, 17.53], [3.95, 4.402, 20.798], [0.426, 9.115, 18.722], [7.451, 9.653, 20.793], [4.132, 6.747, 18.568], [3.95, 9.652, 20.795], [5.766, 0.407, 19.2], [2.199, 9.697, 22.753], [2.201, 0.567, 21.279], [0.452, 6.93, 20.99], [9.202, 0.567, 21.278], [5.702, 2.006, 22.803], [5.701, 4.448, 22.755], [0.562, 7.225, 17.864], [7.463, 2.853, 17.004], [7.452, 3.152, 22.379], [3.952, 1.68, 20.99], [8.954, 8.556, 18.534], [3.951, 6.929, 20.992], [7.449, 4.403, 20.796], [2.199, 4.447, 22.756], [7.286, 4.387, 18.502], [9.202, 5.816, 21.28], [9.046, 1.705, 17.741], [2.928, 8.859, 14.756], [4.824, 10.091, 16.986], [2.168, 7.95, 16.298], [3.601, 3.546, 18.857], [9.201, 4.445, 22.752], [2.734, 8.325, 18.4], [1.788, 1.341, 17.094], [5.702, 9.698, 22.752], [0.364, 4.884, 18.528], [7.068, 9.26, 18.446], [3.952, 3.152, 22.38], [5.294, 9.171, 14.975], [1.357, 5.817, 11.112], [10.465, 4.987, 16.491], [8.857, 7.044, 16.758], [4.392, 3.695, 15.008], [5.668, 3.112, 18.765], [1.314, 8.36, 12.692], [9.386, 3.127, 14.383], [9.021, 5.767, 19.0]]}, "structure_after_r2SCAN": {"cell_angstrom": [10.5, 10.5, 28.0], "elements": "O O O O O Si O Si O O O O Si O Si O Si O Si O O O O Si O Si Si Si O Si O O O Si O Si Si O Si Si O O Si O O Si O Si O O O O O O O Si Si O O O O Si O O O O O O Si O O Si O O O O Hf O Hf Hf Hf Hf O O O O O O O Hf O O O O O O Hf O Hf Hf O O O O O O Hf O O O O Hf O Hf O O O Hf O Hf O O O O Hf O O O O O Hf Hf Hf O O Hf Hf O O Hf O Hf Hf Hf La O O La O O Ba Ba O", "tags": "111010001010100110011111111010010001111111010010001100111010000001000010112111222221212221211121221211112122112121212222221122122212111112112112111111111", "positions_angstrom": [[0.329, 5.067, 13.856], [2.547, 7.525, 9.709], [6.559, 5.814, 11.843], [7.817, 4.798, 7.961], [10.243, 3.782, 11.882], [1.522, 1.25, 6.21], [5.402, 3.393, 7.704], [4.64, 0.647, 6.342], [6.03, 10.117, 13.012], [2.52, 8.545, 5.39], [3.627, 4.914, 9.636], [1.077, 5.396, 6.691], [4.604, 0.449, 9.516], [9.558, 6.74, 7.922], [8.636, 4.002, 6.805], [9.523, 1.003, 9.345], [2.832, 6.109, 10.44], [3.071, 0.876, 6.096], [10.462, 2.067, 8.564], [3.835, 6.439, 11.682], [5.114, 6.153, 13.901], [7.65, 6.763, 9.734], [4.061, 1.732, 13.1], [10.272, 5.3, 11.292], [10.295, 9.338, 10.939], [0.762, 5.734, 15.214], [3.877, 2.625, 11.78], [1.106, 8.886, 6.108], [9.188, 6.38, 11.926], [4.436, 5.568, 5.709], [0.708, 10.421, 5.648], [0.784, 2.875, 9.692], [4.964, 9.688, 5.708], [10.241, 6.297, 6.503], [1.336, 2.779, 5.605], [6.76, 9.909, 11.632], [5.043, 5.568, 12.399], [0.08, 1.288, 11.76], [4.066, 2.126, 14.691], [9.617, 0.25, 10.825], [4.72, 4.004, 12.037], [9.641, 5.034, 9.831], [2.011, 4.146, 6.237], [8.092, 0.344, 11.423], [1.316, 8.785, 7.734], [4.153, 4.334, 8.189], [2.28, 2.945, 11.758], [5.995, 3.208, 6.18], [0.04, 7.7, 5.725], [4.352, 5.691, 7.33], [2.307, 5.924, 15.624], [4.215, 7.231, 16.572], [7.597, 3.036, 6.074], [9.241, 5.176, 5.836], [3.182, 10.086, 9.463], [0.777, 2.667, 11.278], [7.686, 6.866, 11.345], [9.753, 3.099, 7.546], [7.334, 8.362, 11.715], [5.626, 4.54, 5.315], [3.855, 8.33, 7.629], [4.02, 8.399, 5.999], [4.667, 7.1, 5.263], [5.421, 1.825, 5.576], [1.115, 1.322, 7.755], [5.768, 10.139, 10.31], [2.792, 3.655, 7.59], [5.012, 0.698, 7.926], [2.661, 8.774, 8.652], [3.067, 4.83, 5.195], [4.302, 1.834, 10.39], [8.626, 5.834, 8.891], [1.991, 0.281, 19.089], [9.236, 3.381, 18.68], [2.148, 1.979, 22.779], [7.449, 0.374, 17.299], [3.874, 9.946, 18.699], [5.269, 8.316, 18.956], [7.398, 8.376, 22.352], [2.146, 5.79, 21.256], [0.397, 8.378, 22.354], [0.398, 3.126, 22.354], [7.398, 6.903, 20.964], [0.311, 7.353, 15.184], [0.397, 9.628, 20.77], [9.56, 0.414, 19.094], [0.398, 1.655, 20.964], [5.649, 7.232, 22.778], [0.398, 4.378, 20.771], [4.878, 5.404, 15.778], [9.145, 9.67, 22.725], [6.721, 5.366, 16.667], [2.274, 5.521, 19.184], [5.339, 1.36, 15.328], [9.146, 1.979, 22.778], [6.974, 8.349, 16.612], [3.898, 8.376, 22.355], [7.396, 1.654, 20.964], [5.771, 1.548, 17.318], [5.647, 5.79, 21.256], [1.068, 9.807, 16.908], [10.365, 1.78, 16.335], [3.695, 1.716, 17.86], [2.64, 1.669, 15.347], [2.147, 7.23, 22.78], [5.734, 5.715, 19.214], [5.646, 0.541, 21.253], [9.147, 7.23, 22.779], [1.573, 3.141, 18.179], [4.004, 4.832, 17.5], [3.895, 4.376, 20.773], [0.367, 9.1, 18.705], [7.397, 9.627, 20.768], [4.082, 6.727, 18.549], [3.895, 9.626, 20.771], [5.699, 0.388, 19.172], [2.145, 9.671, 22.728], [2.147, 0.541, 21.254], [0.398, 6.904, 20.965], [9.147, 0.542, 21.253], [5.647, 1.98, 22.779], [5.647, 4.422, 22.73], [0.508, 7.205, 17.851], [7.408, 2.846, 16.98], [7.397, 3.126, 22.354], [3.898, 1.654, 20.965], [8.897, 8.541, 18.514], [3.897, 6.903, 20.968], [7.395, 4.377, 20.771], [2.144, 4.421, 22.731], [7.228, 4.366, 18.479], [9.148, 5.791, 21.255], [8.985, 1.688, 17.715], [2.866, 8.828, 14.725], [4.747, 10.069, 16.963], [2.117, 7.94, 16.287], [3.552, 3.529, 18.838], [9.147, 4.42, 22.727], [2.674, 8.294, 18.399], [1.73, 1.338, 17.071], [5.648, 9.672, 22.727], [0.312, 4.854, 18.496], [7.013, 9.247, 18.428], [3.897, 3.126, 22.355], [5.236, 9.151, 14.958], [1.334, 5.8, 11.102], [10.399, 4.962, 16.43], [8.797, 7.023, 16.75], [4.356, 3.688, 14.956], [5.617, 3.09, 18.757], [1.22, 8.319, 12.709], [9.334, 3.162, 14.4], [8.961, 5.741, 18.956]]}, "run_times": ["melt and quench of 2 cells with the learned potential PET-MAD, 64 runs (153 atoms): 1,863 to 4,908 s each on 4 vCPUs (AMD EPYC, Intel Xeon).", "r²SCAN relaxation, 128 runs (153 atoms): 119 to 816 s each on 16 vCPUs (AMD EPYC, Intel Xeon).", "HSE06 single point, 4 runs (153 atoms): 329 to 444 s each on 16 vCPUs (AMD EPYC)."]}